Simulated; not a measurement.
{"formula": "Cu2GaF6", "space_group": "Pnnm", "property": "surface energy and work function", "of": {"face": "(1 0 1)", "termination": "F, with CuF at 0.87 Å beneath it as cut"}, "method": {"name": "r²SCAN on a slab", "program": "dft", "known_error": "In our r²SCAN tests on four faces of Fe and Ni, work functions were 0.25 to 1.0 eV too low, and Fe's mean surface energy matched measurement; other magnets' are untested."}, "notes": ["The slab was started in the crystal's magnetic order, and no other was tried at the face.", "The surface stress is rough: in our test on one face of a metal, it went from 0.8 to 1.9 N/m with the mesh and the thickness.", "The moments are sizes, for each element's outermost atoms, however deep those lie. Each is within a sphere whose radius is about 0.4 of its atom's shortest bond, so a change in that bond at the face changes the value by that alone.", "The cut breaks 7.4 Cu–F (1.98 Å) bonds per nm², for the two new faces together.", "The slab is bare and stoichiometric. A learned potential (PET-OMat) chose its cut and starting positions, from which r²SCAN relaxed it. A reconstruction may have been missed, and no other thickness was tried.", "The remaining notes are on the crystal's structure and ground state.", "r²SCAN can choose the wrong magnetic order, or give one to a crystal that really has none."], "caution": "Some of these results are doubtful; see the notes after them.", "structure": {"cell": {"a": 4.852, "b": 5.465, "c": 8.558}, "sites": [["Cu", "4e", 0, 0, 0.1898], ["Ga", "2c", 0, 0.5, 0], ["F", "4g", 0.1745, 0.1847, 0], ["F", "8h", 0.2326, 0.6299, 0.1565]], "relaxed_in": "r²SCAN", "starting_structure": "a calculated one from the Alexandria database", "slab": {"atoms": 54, "thickness_A": 12.7, "surface_cell": {"a": 5.46, "b": 9.84, "gamma": 90.0}}}, "values": {"surface_energy_J_per_m2": 0.23, "work_function_eV": 5.57, "tensile_surface_stress_averaged_over_directions_N_per_m": 0.6, "outer_atoms_move_out_from_slab_middle_A": {"F": -0.35}, "moment_within_spheres_of_topmost_atoms_μB": {"Cu": 0.42}, "their_moment_within_spheres_in_the_crystal_μB": {"Cu": 0.43}}, "ground_state": {"method": "r²SCAN", "program": "dft", "energy_above_hull_meV_per_atom": 73, "magnetic_order": "ferromagnetic", "kind_of_order_is_decided_in_this_method": false}, "notes_on_the_results": {"notes": ["The atoms of so soft a crystal can stay where the learned potential left them, with forces under the limit, so the outer atoms' moves are unsure.", "The remaining notes are on the crystal's structure and ground state.", "The magnetic order is undecided, since the lowest states are too close to rank with confidence.", "Without a U, the gap in r²SCAN of a compound with moments on an open d shell can be several times too narrow."]}, "run_times": {"this_property": ["The learned potential PET-OMat, first guess at the structure, which DFT may not use (18 atoms): 10 s on 4 vCPUs (AMD EPYC).", "The learned potential PET-OMat, screening and relaxations of candidate slabs, 3 runs (at most 96 atoms): from 59 s (1 face) to 4.2 min (13 faces) on 16 vCPUs (Intel Xeon), summing to 7.2 min.", "r²SCAN relaxation in a fixed cell, 5 runs (spin-polarised, cell with vacuum, 5 steps): from 59 s (54 atoms, 28 k-points) to 4.2 min (54 atoms, 35 k-points) on 16 vCPUs, summing to 13 min.", "r²SCAN single point, 8 runs (spin-polarised): from 53 s (18 atoms, 980 k-points) to 5.0 min (36 atoms, 120 k-points, cell with vacuum) on 16 vCPUs, summing to 21 min.", "Together these used 11 vCPU-hours.", "These runs were for 5 cuts of its faces together."]}}